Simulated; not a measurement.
{"series": "Core levels of the products of the adsorption of MgCp2 on the close-packed faces of bare metals", "what_changes": "the metal", "about": "These values are gathered from the members' own records, and the series may have further members that aren't given here. A pair of members is compared in the methods that have both. The methods disagree on it if two put it in opposite orders, each by more than any stated margin, and it's otherwise too close to tell if one is within that margin. Signs are counted likewise. A percentage is null where the mean size is within the margin. Agreement between methods doesn't show that they're right.", "quantities": [{"quantity": "Mg 2p3/2 binding energy from the Fermi level, in eV", "methods_and_checks": ["Plane-wave PAW DFT in VASP 6.6.1, as the difference of total energies with and without a core hole, corrected on a surface for the hole's periodic images. Each functional takes the same structure, which r²SCAN+rVV10 in our DFT code relaxed, mostly from a learned potential's proposal. Each element's binding energies are tied to one measured line, so the functionals' agreement on their size shows little, and it's their changes between members that test them. The runs have a frozen core, and on our test molecules r²SCAN's 2p shifts of Al, Si, P and S were on average 6 to 7% larger than all-electron PySCF's, by up to 0.6 eV, and some metals' were off by as large a share or more. A small shift whose initial- and final-state parts nearly cancel can be off by a larger one. A member with unlike atoms of an element gives the sort that its note names. Unless the quantity names an element, that atom can be of another element from one member to the next, as the one that binds comes first. Outside metals each face has its own zero, its vacuum level, so a change of binding energy between faces includes that of their potentials, and spectra wouldn't show it as it stands. Members can differ in their site and coverage, and their own records have the known errors."], "members": [{"member": "bare Co(0001)", "note": "2p3/2 of Mg in C5H5Mg, bonded to 5 C, and to 3 Co of the surface; its sort is unchecked against measurements", "r²SCAN": 49.93, "RPBE": 49.86, "PBEsol": 49.77}, {"member": "bare Cu(111)", "note": "2p3/2 of Mg in C5H5Mg, bonded to 5 C, and to 3 Cu of the surface; its sort is unchecked against measurements", "r²SCAN": 49.93, "RPBE": 49.92, "PBEsol": 49.83}, {"member": "bare Rh(111)", "note": "2p3/2 of Mg in C5H5Mg, bonded to 5 C, and to 3 Rh of the surface; its sort is unchecked against measurements", "r²SCAN": 49.49, "RPBE": 49.5, "PBEsol": 49.38}, {"member": "bare Pd(111)", "note": "2p3/2 of Mg in C5H5Mg, bonded to 5 C, and to 3 Pd of the surface; its sort is unchecked against measurements", "r²SCAN": 49.35, "RPBE": 49.37, "PBEsol": 49.24}, {"member": "bare Ta(110)", "note": "2p3/2 of Mg in C10H8Mg, bonded to 7 C, and to 3 Ta of the surface; its sort is unchecked against measurements", "r²SCAN": 50.42, "RPBE": 50.36, "PBEsol": 50.26}, {"member": "bare Ir(111)", "note": "2p3/2 of Mg in C5H5Mg, bonded to 5 C, and to 3 Ir of the surface; its sort is unchecked against measurements", "r²SCAN": 49.55, "RPBE": 49.56, "PBEsol": 49.45}], "agreement": {"margin": 0.1, "all methods": {"on_each_member's_sign": {"agree": 6, "disagree": 0}, "on_each_pair's_order": {"agree": 13, "disagree": 0, "too_close_to_tell": 2}}, "RPBE against r²SCAN": {"on_each_member's_sign": {"agree": 6, "disagree": 0}, "on_each_pair's_order": {"agree": 13, "disagree": 0, "too_close_to_tell": 2}, "mean_difference": -0.0167, "mean_absolute_difference_as_percent_of_the_mean_size": 0.1, "mean_absolute_difference_in_changes_between_members_as_percent_of_their_mean_size": 9.6}, "PBEsol against r²SCAN": {"on_each_member's_sign": {"agree": 6, "disagree": 0}, "on_each_pair's_order": {"agree": 13, "disagree": 0, "too_close_to_tell": 2}, "mean_difference": -0.123, "mean_absolute_difference_as_percent_of_the_mean_size": 0.2, "mean_absolute_difference_in_changes_between_members_as_percent_of_their_mean_size": 6.8}}}, {"quantity": "shift from free MgCp2's Mg bonded to 10 C, in eV", "methods_and_checks": ["Plane-wave PAW DFT in VASP 6.6.1, as the difference of total energies with and without a core hole, corrected on a surface for the hole's periodic images. Each functional takes the same structure, which r²SCAN+rVV10 in our DFT code relaxed, mostly from a learned potential's proposal. Each element's binding energies are tied to one measured line, so the functionals' agreement on their size shows little, and it's their changes between members that test them. The runs have a frozen core, and on our test molecules r²SCAN's 2p shifts of Al, Si, P and S were on average 6 to 7% larger than all-electron PySCF's, by up to 0.6 eV, and some metals' were off by as large a share or more. A small shift whose initial- and final-state parts nearly cancel can be off by a larger one. A member with unlike atoms of an element gives the sort that its note names. Unless the quantity names an element, that atom can be of another element from one member to the next, as the one that binds comes first. Outside metals each face has its own zero, its vacuum level, so a change of binding energy between faces includes that of their potentials, and spectra wouldn't show it as it stands. Members can differ in their site and coverage, and their own records have the known errors."], "members": [{"member": "bare Co(0001)", "note": "2p3/2 of Mg in C5H5Mg, bonded to 5 C, and to 3 Co of the surface; counted from free MgCp2's Mg bonded to 10 C; its sort is unchecked against measurements", "r²SCAN": -1.72, "RPBE": -1.88, "PBEsol": -1.63}, {"member": "bare Cu(111)", "note": "2p3/2 of Mg in C5H5Mg, bonded to 5 C, and to 3 Cu of the surface; counted from free MgCp2's Mg bonded to 10 C; its sort is unchecked against measurements", "r²SCAN": -1.88, "RPBE": -1.99, "PBEsol": -1.75}, {"member": "bare Rh(111)", "note": "2p3/2 of Mg in C5H5Mg, bonded to 5 C, and to 3 Rh of the surface; counted from free MgCp2's Mg bonded to 10 C; its sort is unchecked against measurements", "r²SCAN": -2.03, "RPBE": -2.05, "PBEsol": -1.83}, {"member": "bare Pd(111)", "note": "2p3/2 of Mg in C5H5Mg, bonded to 5 C, and to 3 Pd of the surface; counted from free MgCp2's Mg bonded to 10 C; its sort is unchecked against measurements", "r²SCAN": -2.03, "RPBE": -2.07, "PBEsol": -1.86}, {"member": "bare Ta(110)", "note": "2p3/2 of Mg in C10H8Mg, bonded to 7 C, and to 3 Ta of the surface; counted from free MgCp2's Mg bonded to 10 C; its sort is unchecked against measurements", "r²SCAN": -1.35, "RPBE": -1.5, "PBEsol": -1.36}, {"member": "bare Ir(111)", "note": "2p3/2 of Mg in C5H5Mg, bonded to 5 C, and to 3 Ir of the surface; counted from free MgCp2's Mg bonded to 10 C; its sort is unchecked against measurements", "r²SCAN": -1.55, "RPBE": -1.61, "PBEsol": -1.41}], "agreement": {"margin": 0.1, "all methods": {"on_each_member's_sign": {"agree": 6, "disagree": 0}, "on_each_pair's_order": {"agree": 11, "disagree": 0, "too_close_to_tell": 4}}, "RPBE against r²SCAN": {"on_each_member's_sign": {"agree": 6, "disagree": 0}, "on_each_pair's_order": {"agree": 12, "disagree": 0, "too_close_to_tell": 3}, "mean_difference": -0.09, "mean_absolute_difference_as_percent_of_the_mean_size": 5.1, "mean_absolute_difference_in_changes_between_members_as_percent_of_their_mean_size": 21.6}, "PBEsol against r²SCAN": {"on_each_member's_sign": {"agree": 6, "disagree": 0}, "on_each_pair's_order": {"agree": 12, "disagree": 0, "too_close_to_tell": 3}, "mean_difference": 0.12, "mean_absolute_difference_as_percent_of_the_mean_size": 7.0, "mean_absolute_difference_in_changes_between_members_as_percent_of_their_mean_size": 26.0}}}, {"quantity": "C 1s binding energy from the Fermi level, in eV", "methods_and_checks": ["Plane-wave PAW DFT in VASP 6.6.1, as the difference of total energies with and without a core hole, corrected on a surface for the hole's periodic images. Each functional takes the same structure, which r²SCAN+rVV10 in our DFT code relaxed, mostly from a learned potential's proposal. Each element's binding energies are tied to one measured line, so the functionals' agreement on their size shows little, and it's their changes between members that test them. The runs have a frozen core, and on our test molecules r²SCAN's 2p shifts of Al, Si, P and S were on average 6 to 7% larger than all-electron PySCF's, by up to 0.6 eV, and some metals' were off by as large a share or more. A small shift whose initial- and final-state parts nearly cancel can be off by a larger one. A member with unlike atoms of an element gives the sort that its note names. Unless the quantity names an element, that atom can be of another element from one member to the next, as the one that binds comes first. Outside metals each face has its own zero, its vacuum level, so a change of binding energy between faces includes that of their potentials, and spectra wouldn't show it as it stands. Members can differ in their site and coverage, and their own records have the known errors."], "members": [{"member": "bare Co(0001)", "note": "1s of C in C5H5, bonded to H and 2 C, and to Co of the surface; its sort is unchecked against measurements", "r²SCAN": 283.95, "RPBE": 284.01, "PBEsol": 284.09}, {"member": "bare Cu(111)", "note": "1s of C in C5H5, bonded to H and 2 C, and to Cu of the surface; its sort is unchecked against measurements", "r²SCAN": 284.07, "RPBE": 284.09, "PBEsol": 284.15}, {"member": "bare Rh(111)", "note": "1s of C in C5H5, bonded to H and 2 C, and to Rh of the surface; its sort is unchecked against measurements", "r²SCAN": 284.08, "RPBE": 284.11, "PBEsol": 284.18}, {"member": "bare Pd(111)", "note": "1s of C in C5H5, bonded to H and 2 C, and to Pd of the surface; its sort is unchecked against measurements", "r²SCAN": 284.08, "RPBE": 284.1, "PBEsol": 284.17}, {"member": "bare Ta(110)", "note": "1s of C in C10H8Mg, bonded to 2 C and Mg, and to 3 Ta of the surface; its sort is unchecked against measurements", "r²SCAN": 283.64, "RPBE": 283.73, "PBEsol": 283.91}, {"member": "bare Ir(111)", "note": "1s of C in C5H5, bonded to H and 2 C, and to Ir of the surface; its sort is unchecked against measurements", "r²SCAN": 284.18, "RPBE": 284.22, "PBEsol": 284.31}], "agreement": {"margin": 0.1, "all methods": {"on_each_member's_sign": {"agree": 6, "disagree": 0}, "on_each_pair's_order": {"agree": 7, "disagree": 0, "too_close_to_tell": 8}}, "RPBE against r²SCAN": {"on_each_member's_sign": {"agree": 6, "disagree": 0}, "on_each_pair's_order": {"agree": 7, "disagree": 0, "too_close_to_tell": 8}, "mean_difference": 0.0433, "mean_absolute_difference_as_percent_of_the_mean_size": 0.0, "mean_absolute_difference_in_changes_between_members_as_percent_of_their_mean_size": 15.5}, "PBEsol against r²SCAN": {"on_each_member's_sign": {"agree": 6, "disagree": 0}, "on_each_pair's_order": {"agree": 7, "disagree": 0, "too_close_to_tell": 8}, "mean_difference": 0.135, "mean_absolute_difference_as_percent_of_the_mean_size": 0.0, "mean_absolute_difference_in_changes_between_members_as_percent_of_their_mean_size": 36.5}}}, {"quantity": "shift from free MgCp2's C bonded to H, 2 C and Mg, in eV", "methods_and_checks": ["Plane-wave PAW DFT in VASP 6.6.1, as the difference of total energies with and without a core hole, corrected on a surface for the hole's periodic images. Each functional takes the same structure, which r²SCAN+rVV10 in our DFT code relaxed, mostly from a learned potential's proposal. Each element's binding energies are tied to one measured line, so the functionals' agreement on their size shows little, and it's their changes between members that test them. The runs have a frozen core, and on our test molecules r²SCAN's 2p shifts of Al, Si, P and S were on average 6 to 7% larger than all-electron PySCF's, by up to 0.6 eV, and some metals' were off by as large a share or more. A small shift whose initial- and final-state parts nearly cancel can be off by a larger one. A member with unlike atoms of an element gives the sort that its note names. Unless the quantity names an element, that atom can be of another element from one member to the next, as the one that binds comes first. Outside metals each face has its own zero, its vacuum level, so a change of binding energy between faces includes that of their potentials, and spectra wouldn't show it as it stands. Members can differ in their site and coverage, and their own records have the known errors."], "members": [{"member": "bare Co(0001)", "note": "1s of C in C5H5, bonded to H and 2 C, and to Co of the surface; counted from free MgCp2's C bonded to H, 2 C and Mg; its sort is unchecked against measurements", "r²SCAN": -1.0, "RPBE": -1.1, "PBEsol": -0.88}, {"member": "bare Cu(111)", "note": "1s of C in C5H5, bonded to H and 2 C, and to Cu of the surface; counted from free MgCp2's C bonded to H, 2 C and Mg; its sort is unchecked against measurements", "r²SCAN": -1.05, "RPBE": -1.19, "PBEsol": -1.01}, {"member": "bare Rh(111)", "note": "1s of C in C5H5, bonded to H and 2 C, and to Rh of the surface; counted from free MgCp2's C bonded to H, 2 C and Mg; its sort is unchecked against measurements", "r²SCAN": -0.75, "RPBE": -0.82, "PBEsol": -0.61}, {"member": "bare Pd(111)", "note": "1s of C in C5H5, bonded to H and 2 C, and to Pd of the surface; counted from free MgCp2's C bonded to H, 2 C and Mg; its sort is unchecked against measurements", "r²SCAN": -0.61, "RPBE": -0.72, "PBEsol": -0.51}, {"member": "bare Ta(110)", "note": "1s of C in C10H8Mg, bonded to 2 C and Mg, and to 3 Ta of the surface; counted from free MgCp2's C bonded to H, 2 C and Mg; its sort is unchecked against measurements", "r²SCAN": -1.44, "RPBE": -1.5, "PBEsol": -1.29}, {"member": "bare Ir(111)", "note": "1s of C in C5H5, bonded to H and 2 C, and to Ir of the surface; counted from free MgCp2's C bonded to H, 2 C and Mg; its sort is unchecked against measurements", "r²SCAN": -0.22, "RPBE": -0.32, "PBEsol": -0.13}], "agreement": {"margin": 0.1, "all methods": {"on_each_member's_sign": {"agree": 6, "disagree": 0}, "on_each_pair's_order": {"agree": 13, "disagree": 0, "too_close_to_tell": 2}}, "RPBE against r²SCAN": {"on_each_member's_sign": {"agree": 6, "disagree": 0}, "on_each_pair's_order": {"agree": 13, "disagree": 0, "too_close_to_tell": 2}, "mean_difference": -0.0967, "mean_absolute_difference_as_percent_of_the_mean_size": 11.4, "mean_absolute_difference_in_changes_between_members_as_percent_of_their_mean_size": 6.8}, "PBEsol against r²SCAN": {"on_each_member's_sign": {"agree": 6, "disagree": 0}, "on_each_pair's_order": {"agree": 13, "disagree": 0, "too_close_to_tell": 2}, "mean_difference": 0.107, "mean_absolute_difference_as_percent_of_the_mean_size": 12.6, "mean_absolute_difference_in_changes_between_members_as_percent_of_their_mean_size": 9.4}}}, {"quantity": "shift from the substrate's own line, of a surface atom that the species has changed, in eV", "methods_and_checks": ["Plane-wave PAW DFT in VASP 6.6.1, as the difference of total energies with and without a core hole, corrected on a surface for the hole's periodic images. Each functional takes the same structure, which r²SCAN+rVV10 in our DFT code relaxed, mostly from a learned potential's proposal. Each element's binding energies are tied to one measured line, so the functionals' agreement on their size shows little, and it's their changes between members that test them. The runs have a frozen core, and on our test molecules r²SCAN's 2p shifts of Al, Si, P and S were on average 6 to 7% larger than all-electron PySCF's, by up to 0.6 eV, and some metals' were off by as large a share or more. A small shift whose initial- and final-state parts nearly cancel can be off by a larger one. A member with unlike atoms of an element gives the sort that its note names. Unless the quantity names an element, that atom can be of another element from one member to the next, as the one that binds comes first. Outside metals each face has its own zero, its vacuum level, so a change of binding energy between faces includes that of their potentials, and spectra wouldn't show it as it stands. Members can differ in their site and coverage, and their own records have the known errors."], "members": [{"member": "bare Co(0001)", "note": "2p3/2 of surface Co bonded to 9 Co, and to C of the species; its own record has a doubt; its sort is unchecked against measurements", "r²SCAN": -0.04, "RPBE": -0.11, "PBEsol": -0.13}, {"member": "bare Cu(111)", "note": "2p3/2 of surface Cu bonded to 9 Cu, and to C of the species; its sort is unchecked against measurements", "r²SCAN": -0.05, "RPBE": -0.06, "PBEsol": -0.06}, {"member": "bare Rh(111)", "note": "3d5/2 of surface Rh bonded to 9 Rh, and to C of the species; its sort is unchecked against measurements", "r²SCAN": -0.2, "RPBE": -0.21, "PBEsol": -0.22}, {"member": "bare Pd(111)", "note": "3d5/2 of surface Pd bonded to 9 Pd, and to C of the species; its sort is unchecked against measurements", "r²SCAN": 0.61, "RPBE": 0.54, "PBEsol": 0.52}, {"member": "bare Ta(110)", "note": "4f7/2 of surface Ta bonded to H and 10 Ta, and to C of the species; its sort is unchecked against measurements", "r²SCAN": 0.49, "RPBE": 0.45, "PBEsol": 0.45}, {"member": "bare Ir(111)", "note": "4f7/2 of surface Ir bonded to 9 Ir, and to C of the species; its sort is unchecked against measurements", "r²SCAN": -0.3, "RPBE": -0.29, "PBEsol": -0.29}], "agreement": {"margin": 0.1, "all methods": {"on_each_member's_sign": {"agree": 4, "disagree": 0, "too_close_to_tell": 2}, "on_each_pair's_order": {"agree": 11, "disagree": 0, "too_close_to_tell": 4}}, "RPBE against r²SCAN": {"on_each_member's_sign": {"agree": 4, "disagree": 0, "too_close_to_tell": 2}, "on_each_pair's_order": {"agree": 11, "disagree": 0, "too_close_to_tell": 4}, "mean_difference": -0.0317, "mean_absolute_difference_as_percent_of_the_mean_size": 12.4, "mean_absolute_difference_in_changes_between_members_as_percent_of_their_mean_size": 9.2}, "PBEsol against r²SCAN": {"on_each_member's_sign": {"agree": 4, "disagree": 0, "too_close_to_tell": 2}, "on_each_pair's_order": {"agree": 11, "disagree": 0, "too_close_to_tell": 4}, "mean_difference": -0.04, "mean_absolute_difference_as_percent_of_the_mean_size": 15.4, "mean_absolute_difference_in_changes_between_members_as_percent_of_their_mean_size": 11.5}}}]}